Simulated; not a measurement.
{"formula": "In6WO12", "space_group": "R-3", "property": "vacancy", "of": {"defect": "O vacancy", "site": ["O", "18f", 0.0193, 0.2186, 0.3945], "charge": 0}, "method": {"name": "r²SCAN supercell, relaxed in a fixed cell", "program": "dft", "known_error": "In 25 pure metals the vacancy's energy was 0.3 eV from the measured one on average and up to 1.1 eV off, and O's in twelve oxides 0.8 eV and up to 1.9; no alloy or metallic compound was checked, and of magnetic compounds only two oxides, whose O vacancies were 0.3 and 0.9 eV too high."}, "notes": ["It is in a supercell of 114 atoms that repeats every 11.4 Å.", "In the compound the chemical potential of O is at most its element's, and wherever it is lower, the vacancy costs less by as much.", "Only the neutral defect was calculated, though in a crystal with a gap a charged one may cost less.", "An element's sites are numbered in the order in which the structure lists them.", "The values leave out spin–orbit coupling.", "The remaining notes are on the crystal's structure and ground state.", "The gap in r²SCAN is typically 20 to 30% too narrow, by our tests."], "structure": {"cell": {"a": 9.517, "c": 8.951}, "sites": [["In", "18f", 0.0331, 0.2492, 0.6442], ["W", "3a", 0, 0, 0], ["O", "18f", 0.0167, 0.1766, 0.8813], ["O", "18f", 0.0193, 0.2186, 0.3945]], "relaxed_in": "r²SCAN", "starting_structure": "a measured one from the Crystallography Open Database"}, "values": {"formation_energy_with_its_atom_put_in_its_element_eV": 3.95, "the_same_with_no_atom_moved_eV": 4.47, "element_as": "O₂ molecules", "change_of_net_moment_muB": 0.0}, "ground_state": {"method": "r²SCAN", "program": "dft", "energy_above_hull_meV_per_atom": 7, "magnetic_order": "none"}, "notes_on_the_results": {"notes": ["Of the sites that DFT relaxed, the cheapest is O2.", "Relaxing moves the nearest atoms: 4 In by between 0.27 Å inwards and 0.34 Å outwards. The distances that shorten by 0.4 Å or more, to under 3.6 Å, are 1 In–In from 3.57 to 3.10 Å and 1 In–O from 2.82 to 2.33 Å.", "The crystal's gap in r²SCAN is 2.71 eV, and the vacancy leaves 2.0 electrons in it, about 1.4 eV above the valence band.", "A learned potential (PET-OMat) gave DFT its first guesses, and found no other low minimum by pushing the atoms around this vacancy. From the undistorted crystal, DFT reached the same energy. Also relaxed: O1, 0.73 eV higher (its largest move is In's 0.91 Å, its shortest new contact is In–W at 3.13 Å and its highest filled level lies about 1.6 eV above the valence band)."]}, "run_times": {"this_property": ["The learned potential PET-OMat, relaxations of a supercell with a vacancy (113 atoms, 2 defect positions): 1.7 min on 16 vCPUs (Intel Xeon).", "r²SCAN relaxation in a fixed cell, 5 runs (4 k-points): from 37 s (114 atoms, 6 steps) to 72 s (113 atoms, 13 steps) on 16 vCPUs (AMD EPYC), summing to 4.7 min.", "r²SCAN single point, 11 runs (113 atoms): from 23 s (4 k-points) to 71 s (4 k-points, spin-polarised) on 16 vCPUs (AMD EPYC), summing to 7.8 min.", "r²SCAN single point, 2 runs (19 atoms): 7 s (24 k-points) and 12 s (72 k-points) on 4 vCPUs (AMD EPYC).", "Together these used 3.8 vCPU-hours.", "Its runs, timed or not, include those on the perfect crystal, but not any shared ones behind its element's energy."]}}